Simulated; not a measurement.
{"formula": "AgCuO2", "space_group": "P6_3/mmc", "property": "relaxed structure and formation energy", "method": {"name": "r²SCAN", "program": "dft", "known_error": "On oxides and halides in our tests, it missed measured formation enthalpies by 0.07 eV per atom and volumes by 1% on average. Its competing phases and elements may have used any of our builds. Put on one zero, their energies agreed within 0.13 meV per atom in nine of ten, but about one magnetic run in fifty ended in another state."}, "notes": ["A learned potential took the relaxation's first steps, and DFT finished it. No distortion of lower symmetry was looked for, except any that an order of spins or orbitals brings, so the crystal may be unstable against one.", "The hull is built from a list of measured and predicted phases of these elements, in the same method. Most of those were relaxed by a learned potential and then loosely by DFT, which in a few left the potential's cell as it was.", "In our tests the cohesive energies of 22 transition metals missed by 0.4 eV per atom on average, and a compound carries its elements' errors in proportion.", "The formation energy is relative to fcc Ag, fcc Cu and O₂ molecules.", "r²SCAN binds monovalent Cu in oxides too weakly against divalent Cu and the metal, by about 0.1 eV for each Cu atom in our test against measurement. So it makes Cu₂O unstable against CuO and Cu, though the real one is stable.", "r²SCAN can choose the wrong magnetic order, or give one to a crystal that really has none."], "caution": "Some of these results are doubtful; see the notes after them.", "values": {"formation_energy_eV_per_atom": -0.511, "energy_above_hull_meV_per_atom": 0, "cohesive_energy_eV_per_atom": 3.62, "band_gap_eV": 0.21, "gap_is_direct": false, "least_direct_gap_eV": 0.6, "density_g_per_cm3": 7.22, "volume_Å3_per_atom": 11.7, "magnetic_order": "antiferromagnetic", "kind_of_order_is_decided_in_this_method": true, "net_moment_μB_per_formula_unit": 0.0, "dimensions_of_bonding": 3, "is_polar": false, "nearest_neighbours_Å": {"Cu–O": 1.99, "Ag–O": 2.07}, "neighbours": {"Ag": "2 O at 2.07 Å (180° apart) and 6 Ag at 2.96 Å", "Cu": "6 O at 1.99 Å [CuO₆ octahedron, angles 84 to 96°]", "O": "3 Cu at 1.99 Å and 1 Ag at 2.07 Å"}, "shortest_distances_of_other_pairs_Å": {"Cu–Cu": 2.96, "Ag–Cu": 3.52}, "lowest_mixture_of_other_formulas": [{"formula": "AgO", "space_group": "P2_1/c", "share_of_atoms": 0.5, "formation_energy_eV_per_atom": -0.156, "structure_is_from": "the Materials Project"}, {"formula": "CuO", "space_group": "C2/c", "share_of_atoms": 0.5, "formation_energy_eV_per_atom": -0.771, "structure_is_from": "the Materials Project"}], "energy_above_that_mixture_meV_per_atom": -48}, "measured": ["Measured on CuAgO2 (R-3m): volume 12.39 Å³/atom (diffraction)."], "structure": {"cell": {"a": 2.962, "c": 12.311}, "sites": [["Ag", "2c", "1/3", "2/3", 0.25], ["Cu", "2a", 0, 0, 0], ["O", "4f", "1/3", "2/3", 0.0821]], "relaxed_in": "r²SCAN", "before_relaxation": {"source": "a calculated one from the Alexandria database", "space_group": "P6_3/mmc", "cell": {"a": 3.022, "c": 12.388}, "sites": [["Ag", "2c", "1/3", "2/3", 0.25], ["Cu", "2a", 0, 0, 0], ["O", "4f", "1/3", "2/3", 0.0816]]}}, "notes_on_the_results": {"notes": ["Through its 6 O, Cu shares edges with 6 Cu. That count leaves out Ag.", "Another structure of this formula, in space group R-3m, is level with the crystal, and has nearly the same volume.", "Another structure of this formula, a measured one (COD 1509290) in space group C2/m, lies 28 meV per atom above the crystal.", "The relaxed crystal is itself among the listed phases, and the Materials Project or the COD lists a sample in its space group.", "A non-collinear magnetic order, of which none was calculated, is likely to be lower.", "The band gap is indirect, from L to a point near k = (0.32, 0, 0.5). The least direct gap lies at a point near k = (0.32, 0, 0.49). Here k is in the reciprocal axes of the conventional cell.", "Without a U, the gap in r²SCAN of a compound with moments on an open d shell can be several times too narrow."]}, "run_times": {"relaxation_and_ground_state": ["The learned potential PET-MAD, first guess at the structure, which DFT may not use (8 atoms): 15 s on 4 vCPUs (AMD EPYC).", "r²SCAN single point, 14 runs: from 8 s (8 atoms, 300 k-points, spin-polarised, light settings) to 70 s (16 atoms, 200 k-points, spin-polarised, light settings) on 4 vCPUs (Intel Xeon), summing to 6.3 min.", "r²SCAN single point, 5 runs (spin-polarised): from 8 s (8 atoms, 1,600 k-points) to 2.6 min (32 atoms, 400 k-points) on 16 vCPUs, summing to 4.3 min.", "r²SCAN relaxation, 2 runs (spin-polarised): 12 s (8 atoms, 441 k-points, 6 steps) and 58 s (32 atoms, 60 k-points, 5 steps) on 16 vCPUs (Intel Xeon).", "r²SCAN single point with band energies, 4 runs (8 atoms, 1,600 k-points, spin-polarised): from 10 s (bands at 21 k-points) to 18 s (bands at 51 k-points) on 16 vCPUs (Intel Xeon), summing to 57 s.", "Together these used 2.1 vCPU-hours."]}}